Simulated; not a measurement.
{"formula": "V6WMo5", "space_group": "Immm", "property": "relaxed structure and formation energy", "method": {"name": "r²SCAN", "program": "dft", "known_error": "On alloys and other crystals with few anions or none in our tests, it missed measured formation enthalpies by 0.05 eV per atom and volumes by 1.5% on average. Its competing phases and elements may have used any of our builds. Put on one zero, their energies agreed within 0.13 meV per atom in nine of ten, but about one magnetic run in fifty ended in another state."}, "notes": ["A learned potential took the relaxation's first steps, and DFT finished it. No distortion of lower symmetry was looked for, except any that an order of spins or orbitals brings, so the crystal may be unstable against one.", "The values with spin–orbit coupling rest on a further run, with no atom moved. All the others leave it out.", "The hull is built from a list of measured and predicted phases of these elements, in the same method. Most of those were relaxed by a learned potential and then loosely by DFT, which in a few left the potential's cell as it was.", "In our tests the cohesive energies of 22 transition metals missed by 0.4 eV per atom on average, and a compound carries its elements' errors in proportion.", "The states at the Fermi level are averaged over about 0.1 eV.", "A label such as V1 counts that element's sites, in the structure's order.", "The formation energy is relative to bcc V, bcc W and bcc Mo.", "Our list of phases has no other structure of this formula, so none was compared."], "structure": {"cell": {"a": 4.324, "b": 6.126, "c": 12.966}, "sites": [["V", "4g", 0, 0.2512, 0], ["V", "8l", 0, 0.2494, 0.3329], ["W", "2b", 0, 0.5, 0.5], ["Mo", "2c", 0.5, 0.5, 0], ["Mo", "4i", 0, 0, 0.1658], ["Mo", "4j", 0.5, 0, 0.3331]], "relaxed_in": "r²SCAN", "before_relaxation": {"source": "a calculated one from the Alexandria database", "space_group": "Immm", "cell": {"a": 4.357, "b": 6.141, "c": 13.046}, "sites": [["V", "4g", 0, 0.2511, 0], ["V", "8l", 0, 0.2495, 0.333], ["W", "2b", 0, 0.5, 0.5], ["Mo", "2c", 0.5, 0.5, 0], ["Mo", "4i", 0, 0, 0.166], ["Mo", "4j", 0.5, 0, 0.333]]}}, "values": {"formation_energy_eV_per_atom": -0.122, "energy_above_hull_meV_per_atom": 2, "cohesive_energy_eV_per_atom": 5.47, "band_gap_eV": 0.0, "states_at_fermi_level_per_eV_per_atom": 0.66, "unenhanced_sommerfeld_coefficient_mJ_per_K2_per_mol_of_atoms": 1.55, "density_g_per_cm3": 9.37, "volume_Å3_per_atom": 14.31, "magnetic_order": "none", "formation_energy_with_spin_orbit_eV_per_atom": -0.119, "band_gap_with_spin_orbit_eV": 0.0, "states_at_fermi_level_with_spin_orbit_per_eV_per_atom": 0.66, "dimensions_of_bonding": 3, "is_polar": false, "nearest_neighbours_Å": {"V–Mo": 2.64, "V–W": 2.65}, "neighbours": {"V1": "6 Mo (2 at 2.64 and 4 at 2.65 Å), 2 W at 2.65 Å and 6 V (1 at 3.05, 4 at 3.06 and 1 at 3.08 Å)", "V2": "7 Mo (1 at 2.64 and 6 at 2.65 Å), 1 W at 2.66 Å and 6 V (2 at 3.05, 3 at 3.06 and 1 at 3.07 Å)", "W": "8 V (4 at 2.65 and 4 at 2.66 Å) and 6 Mo (4 at 3.05 and 2 at 3.06 Å)", "Mo1": "8 V at 2.65 Å, 4 Mo at 3.06 Å and 2 W at 3.06 Å", "Mo2": "8 V (2 at 2.64 and 6 at 2.65 Å), 2 W at 3.05 Å and 4 Mo at 3.06 Å", "Mo3": "8 V (2 at 2.64 and 6 at 2.65 Å) and 6 Mo at 3.06 Å"}, "lowest_mixture_of_other_formulas": [{"formula": "VMo", "space_group": "Pm-3m", "share_of_atoms": 0.667, "formation_energy_eV_per_atom": -0.13, "structure_is_from": "OQMD"}, {"formula": "V3Mo2", "space_group": "R-3m", "share_of_atoms": 0.208, "formation_energy_eV_per_atom": -0.121, "structure_is_by_analogy": true}, {"formula": "VW2", "space_group": "I4/mmm", "share_of_atoms": 0.125, "formation_energy_eV_per_atom": -0.096, "structure_is_from": "OQMD"}], "energy_above_that_mixture_meV_per_atom": 2}, "notes_on_the_results": {"notes": ["The relaxed crystal is itself among the listed phases, one from Alexandria.", "No lower state came from starting with parallel or opposed spins."]}, "run_times": {"relaxation_and_ground_state": ["The learned potential PET-OMat, first guess at the structure, which DFT may not use (12 atoms): 11 s on 4 vCPUs (AMD EPYC).", "r²SCAN single point, 8 runs (12 atoms): from 16 s (192 k-points, light settings) to 41 s (192 k-points, spin-polarised, light settings) on 4 vCPUs (AMD EPYC), summing to 3.5 min.", "r²SCAN single point, 3 runs: from 11 s (12 atoms, 540 k-points) to 24 s (24 atoms, 96 k-points, spin-polarised, light settings) on 16 vCPUs (AMD EPYC), summing to 55 s.", "r²SCAN relaxation, 2 runs (12 atoms, 4 steps): 10 s (240 k-points) and 15 s (540 k-points) on 16 vCPUs (AMD EPYC).", "r²SCAN single point with band energies (12 atoms, 243 k-points, bands at 220 k-points): 14 s on 16 vCPUs (AMD EPYC).", "r²SCAN single point with density of states (12 atoms, 135 k-points, 1,080-point k-mesh for the density of states): 17 s on 16 vCPUs (AMD EPYC).", "r²SCAN+SOC single point with density of states (12 atoms, 135 k-points, 1,080-point k-mesh for the density of states): 34 s on 16 vCPUs (AMD EPYC).", "Together these used 53 vCPU-minutes."]}}